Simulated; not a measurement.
{"formula": "MgTi5Mn4", "space_group": "P4/mmm", "property": "orbital make-up of the electronic states", "method": {"name": "r²SCAN, with Löwdin's projections of the states", "program": "our DFT code", "known_error": "In our tests on 61 crystals, our DFT code and VASP agreed within 0.05 eV on a centre and 1 point on a share nine times in ten, but another choice of orbitals often changes a share by 10 to 60% of itself, and typically moves a centre by 0.1 eV, or by 0.3 for an early metal's d and 0.7 for a metal's p."}, "notes": ["Our DFT code projects the states on free atoms' orbitals, made orthogonal by Löwdin's method, and our own script averages over energy, so counts and shares are approximate.", "A shell's centre is the mean energy of the middle 80% of its filled states, over all its element's atoms, and its marks are the means around their 10% and 90% points. Its count includes its share of the bonds, so a formally empty shell has one too.", "Energies are from the Fermi level, and states are counted down to −12 eV, or −17 for Ti 3d. A shell may have gaps between its marks, so its centre is a mean and needn't be a level. Weight in a distant band can pull a mark far out, and the centre too.", "Densities of states are of both spins, and are converged to about 5%, except beside narrow peaks and in dips. Those at the Fermi level are averaged over about 0.1 eV, so beside a steep edge they take in its tail.", "The rest of the states lies in shells that aren't named, such as most elements' outer s, or in no orbital, as between the atoms. Most metals' empty p shells aren't projected on, so their neighbours' counts and shares take in part of that weight.", "The remaining notes are on the crystal's structure and ground state.", "r²SCAN can give a metal moments that are too large, or that the real one lacks, and can choose the wrong order."], "caution": "The crystal's structure or ground state is in some doubt; see the notes after the results.", "structure": {"cell": {"a": 3.015, "c": 16.252}, "sites": [["Mg", "1a", 0, 0, 0], ["Ti", "1d", 0.5, 0.5, 0.5], ["Ti", "2h", 0.5, 0.5, 0.1365], ["Ti", "2h", 0.5, 0.5, 0.3103], ["Mn", "2g", 0, 0, 0.2168], ["Mn", "2g", 0, 0, 0.4075]], "relaxed_in": "r²SCAN", "starting_structure": "a calculated one from the Alexandria database"}, "values": {"filled_shells": {"Ti 3d": {"electrons_per_atom": 3.0, "centre_eV": -1.76, "lower_mark_eV": -3.3, "upper_mark_eV": -0.5}, "Mn 3d": {"electrons_per_atom": 6.0, "centre_eV": -1.77, "lower_mark_eV": -3.0, "upper_mark_eV": -0.6}}, "states_at_the_fermi_level_per_eV_per_atom": 0.57, "mean_states_per_eV_per_atom_in_ranges_from_the_fermi_level": {"−1.5 to 0 eV": 1.25, "−0.3 to 0 eV": 0.77, "0 to 0.3 eV": 0.57, "0 to 1.5 eV": 0.86}, "shares_at_the_fermi_level_percent": {"Ti 3d": 41, "Mn 3d": 38, "the rest": 21}, "states_at_the_fermi_level_per_eV_per_atom_of_its_element": {"Ti 3d": 0.47, "Mn 3d": 0.55}}, "ground_state": {"method": "r²SCAN", "program": "our DFT code", "energy_above_hull_meV_per_atom": 28, "magnetic_order": "ferrimagnetic", "kind_of_order_is_decided_in_this_method": false}, "notes_on_the_results": {"notes": ["Within 1.5 eV of the Fermi level the density of states, per eV and atom and averaged over about 0.1 eV, is highest (1.77) at −1.45 eV. Within 1.5 eV of the Fermi level it is lowest (0.56) at +0.15 eV.", "The remaining notes are on the crystal's structure and ground state.", "The magnetic order is undecided, since the lowest states are too close to rank with confidence."]}, "run_times": {"this_property": ["Our DFT code, r²SCAN single point with density of states (10 atoms, 432 k-points, 1,936-point k-mesh for the density of states, spin-polarised): 58 s on 16 vCPUs (AMD EPYC)."]}}